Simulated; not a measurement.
{"material": "amorphous Si₉₅Zr₅ oxynitride with 80% N", "family": "silicate glasses and oxynitrides", "design": {"base": "Si", "second": "Zr", "second_percent": 5, "third": null, "third_percent": 0, "fourth": null, "fourth_percent": 0, "nitrogen": 80}, "nominal_atomic_percent": {"N": 47.06, "O": 11.76, "Si": 39.12, "Zr": 2.06}, "method": "One cell of this glass, which learned potentials quenched from the melt and DFT then relaxed. One cell's values scatter about the glass's. Springs kept the hot anions from pairing. So fast a quench leaves more disorder than a real glass has, and the composition may really crystallise or unmix. VASP then calculated the cells in r²SCAN+rVV10 at one k-point, without spin. A cell counts as relaxed if no force is over 0.15 eV/Å. A learned potential proposes how the ions follow a strain or a field, and directions in which it slides are pinned. That can leave one cell's modulus a fifth too high. The moduli are Voigt's averages, an upper bound. Neighbours are counted within 1.32 times the cation's usual distance to its three nearest anions, and their means are over the cations. The mean bond length averages each kind of bond's median. The formation energy is from the elements' crystals and molecules, whose runs had their own cutoff and k-meshes, with no correction. The electrons' responses are plain r²SCAN's. The spectrum is of independent electrons on a finer mesh, with the empty bands raised by HSE06's shift. Tauc's line is fitted where α is 30,000 to 200,000 per cm, and no gap is given where it ends well below the cells' lowest transitions. The index is at 633 nm, from ε∞ in a finite field, with that spectrum's dispersion.", "check_against_measurements": {"summary": "Against measurements on dense films and bulk glasses of oxides and oxynitrides, this method's mean error, and its root-mean-square error in a change, were: density 1% low and 5% (45 cases); Young's modulus 18% low and 21% (29 cases); index 1% high and 3% (34 cases); dielectric constant κ 3% low and 37% (76 cases); Tauc gap 13% low and 23% (31 cases, and 1 with no value). Over amorphous materials of all sorts, they were 1% high and 2% for 50 bond lengths, and 1% high and 13% for 53 coordination numbers. No formation energy or thermal conductivity was compared.", "properties": {"density": {"bar": "met", "least_change_taken_as_resolved": "12%"}, "Young's modulus": {"bar": "missed, with an error in a change of 21% (23% among films), against a bar of 11% and 64% for predicting no change", "least_change_taken_as_resolved": "26%"}, "refractive index": {"bar": "missed, with an error in a change of 4.1% among films, against a bar of 3.5% and 19% for predicting no change", "least_change_taken_as_resolved": "7%"}, "dielectric constant κ": {"bar": "missed, with an error in a change of 37% (45% among films), against a bar of 15% and 90% for predicting no change", "least_change_taken_as_resolved": "45%"}, "Tauc gap": {"bar": "missed, with an error in a change of 23%, against a bar of 9% and 39% for predicting no change", "least_change_taken_as_resolved": "26%"}, "mean bond length": {"bar": "missed, with an error in a change of 2.7% among films, against a bar of 2% and 22% for predicting no change", "least_change_taken_as_resolved": "4%"}, "mean coordination number": {"bar": "missed, with an error in a change of 13% (15% among films), against a bar of 10% and 69% for predicting no change", "least_change_taken_as_resolved": "17%"}}}, "atoms_in_the_cell": {"N": 48, "O": 12, "Si": 40, "Zr": 2}, "density_g_per_cm3": 3.18, "youngs_modulus_gpa": 218.748, "mean_coordination": 4.071, "mean_bond_length_angstrom": 1.743, "formation_energy_ev_per_atom": -1.421, "static_dielectric_constant": 9.365, "refractive_index": 2.018, "tauc_gap_ev": 3.746, "bulk_modulus_gpa": 144.246, "shear_modulus_gpa": 87.692, "electronic_dielectric_constant": 3.949, "hse06_gap_between_levels_at_gamma_ev": 3.397, "failures": [], "structure_from_the_learned_potential": {"cubic_cell_side_angstrom": 10.44, "positions_angstrom": {"N": [[3.444, 9.04, 4.384], [7.628, 2.981, 7.529], [6.977, 9.331, 1.166], [10.256, 5.575, 3.813], [0.344, 0.279, 3.329], [8.603, 5.584, 8.278], [7.911, 9.993, 3.626], [3.892, 9.933, 6.854], [5.172, 3.339, 3.739], [5.189, 2.702, 8.075], [6.148, 4.369, 5.884], [8.95, 3.607, 5.145], [7.715, 7.269, 3.337], [6.897, 1.901, 1.797], [0.698, 2.942, 2.857], [5.937, 4.555, 1.147], [1.36, 9.711, 6.104], [10.403, 6.829, 9.888], [10.262, 9.387, 9.963], [2.752, 4.574, 3.979], [3.868, 9.868, 1.514], [1.781, 5.263, 8.681], [7.996, 4.254, 2.566], [3.834, 4.596, 6.591], [2.116, 5.091, 1.311], [0.08, 7.287, 7.11], [9.622, 8.415, 1.91], [9.98, 8.29, 4.577], [6.549, 9.127, 5.705], [9.072, 10.378, 6.649], [1.536, 0.764, 0.701], [7.593, 1.251, 9.6], [0.898, 3.131, 10.366], [0.451, 0.83, 8.414], [4.153, 1.241, 10.049], [7.876, 6.621, 0.563], [3.243, 2.347, 2.115], [1.071, 4.508, 6.104], [10.081, 3.308, 7.908], [0.51, 1.832, 5.698], [4.251, 6.727, 0.356], [1.937, 6.975, 5.147], [5.693, 5.335, 8.773], [8.282, 3.8, 10.278], [2.885, 1.245, 4.534], [6.671, 0.301, 7.485], [2.393, 2.765, 8.095], [5.054, 8.673, 8.595]], "O": [[8.272, 7.946, 8.406], [5.558, 8.509, 3.156], [9.417, 1.582, 1.079], [5.244, 0.587, 3.346], [8.33, 6.546, 5.698], [3.268, 7.077, 2.789], [7.149, 1.654, 5.263], [3.661, 3.99, 10.028], [2.423, 7.639, 8.033], [4.662, 6.358, 4.775], [1.767, 7.844, 0.939], [2.553, 9.673, 9.339]], "Si": [[8.879, 6.831, 7.164], [1.145, 10.353, 9.72], [9.123, 6.85, 4.263], [0.833, 2.492, 8.744], [4.14, 1.969, 3.545], [7.981, 7.949, 1.722], [8.61, 3.915, 8.551], [2.911, 10.198, 5.496], [1.104, 1.501, 4.096], [2.338, 4.323, 7.28], [3.241, 0.968, 0.944], [6.615, 1.815, 8.291], [1.069, 6.796, 8.458], [3.85, 2.475, 9.037], [7.382, 3.206, 5.844], [8.034, 2.179, 0.471], [7.529, 0.188, 5.927], [3.383, 8.934, 8.174], [6.91, 0.27, 2.353], [10.302, 3.329, 6.207], [4.586, 4.677, 4.994], [1.993, 4.435, 10.176], [9.723, 9.491, 3.338], [5.548, 9.513, 7.146], [4.961, 5.217, 10.232], [7.608, 4.942, 0.975], [3.404, 7.312, 4.359], [2.846, 6.672, 1.329], [0.238, 0.455, 6.655], [1.408, 5.402, 4.704], [2.321, 3.839, 2.53], [4.337, 9.577, 3.079], [0.216, 8.12, 0.582], [0.781, 8.115, 5.745], [6.874, 8.562, 4.13], [9.403, 4.088, 3.551], [8.74, 6.718, 9.53], [6.322, 3.462, 2.457], [0.514, 2.025, 1.255], [5.363, 4.365, 7.463]], "Zr": [[5.089, 8.708, 0.213], [8.707, 10.138, 8.73]]}}, "structure_relaxed_by_dft": {"cubic_cell_side_angstrom": 10.426, "positions_angstrom": {"N": [[3.454, 9.026, 4.391], [7.621, 2.969, 7.509], [6.97, 9.324, 1.183], [10.252, 5.562, 3.805], [0.343, 0.29, 3.3], [8.575, 5.585, 8.264], [7.898, 9.975, 3.651], [3.9, 9.928, 6.849], [5.164, 3.332, 3.744], [5.175, 2.7, 8.05], [6.141, 4.361, 5.869], [8.942, 3.599, 5.133], [7.709, 7.249, 3.332], [6.886, 1.892, 1.807], [0.694, 2.942, 2.855], [5.923, 4.548, 1.152], [1.363, 9.694, 6.098], [10.381, 6.817, 9.879], [10.233, 9.362, 9.934], [2.762, 4.569, 3.972], [3.858, 9.856, 1.515], [1.783, 5.266, 8.673], [7.995, 4.241, 2.555], [3.833, 4.6, 6.581], [2.116, 5.094, 1.31], [0.075, 7.274, 7.099], [9.608, 8.407, 1.909], [9.973, 8.274, 4.568], [6.541, 9.088, 5.705], [9.066, 10.356, 6.63], [1.526, 0.76, 0.698], [7.562, 1.238, 9.583], [0.886, 3.13, 10.363], [0.442, 0.83, 8.395], [4.151, 1.244, 10.04], [7.851, 6.613, 0.564], [3.236, 2.346, 2.118], [1.077, 4.5, 6.091], [10.062, 3.317, 7.902], [0.512, 1.834, 5.689], [4.248, 6.722, 0.352], [1.943, 6.967, 5.143], [5.715, 5.315, 8.775], [8.263, 3.784, 10.258], [2.878, 1.236, 4.524], [6.67, 0.299, 7.458], [2.385, 2.766, 8.088], [5.05, 8.658, 8.589]], "O": [[8.249, 7.951, 8.392], [5.552, 8.491, 3.145], [9.393, 1.577, 1.078], [5.239, 0.582, 3.347], [8.313, 6.543, 5.688], [3.269, 7.089, 2.781], [7.126, 1.649, 5.243], [3.657, 3.984, 10.005], [2.414, 7.637, 8.016], [4.674, 6.348, 4.745], [1.77, 7.846, 0.93], [2.548, 9.671, 9.321]], "Si": [[8.856, 6.829, 7.154], [1.131, 10.333, 9.706], [9.115, 6.833, 4.252], [0.825, 2.489, 8.735], [4.129, 1.965, 3.547], [7.967, 7.937, 1.723], [8.586, 3.915, 8.536], [2.913, 10.182, 5.497], [1.1, 1.502, 4.09], [2.339, 4.326, 7.273], [3.229, 0.963, 0.945], [6.599, 1.812, 8.268], [1.06, 6.791, 8.45], [3.841, 2.468, 9.016], [7.376, 3.196, 5.828], [8.005, 2.167, 0.469], [7.53, 0.171, 5.881], [3.382, 8.925, 8.164], [6.899, 0.268, 2.37], [10.287, 3.328, 6.201], [4.586, 4.676, 4.986], [1.98, 4.435, 10.165], [9.713, 9.475, 3.338], [5.553, 9.489, 7.14], [4.958, 5.212, 10.224], [7.595, 4.928, 0.968], [3.406, 7.302, 4.354], [2.846, 6.673, 1.325], [0.243, 0.454, 6.64], [1.412, 5.397, 4.695], [2.324, 3.837, 2.524], [4.327, 9.557, 3.077], [0.214, 8.11, 0.581], [0.783, 8.102, 5.739], [6.858, 8.524, 4.134], [9.398, 4.078, 3.541], [8.717, 6.709, 9.52], [6.313, 3.455, 2.46], [0.505, 2.015, 1.261], [5.364, 4.368, 7.451]], "Zr": [[5.081, 8.706, 0.222], [8.697, 10.133, 8.702]]}}, "run_times": ["melt and quench on the learned potential PET-MAD-S 1.6 (with VASP's single points, to correct its pressure), 6 runs (102 atoms): 6,401 to 6,645 s each on 4 vCPUs (AMD EPYC).", "r²SCAN+rVV10 relaxation in VASP, 6 runs (102 atoms): 211 to 391 s each on 16 vCPUs (AMD EPYC, Intel Xeon).", "r²SCAN response to a field in VASP, 4 runs (102 atoms): 1,022 to 1,393 s each on 16 vCPUs (AMD EPYC).", "r²SCAN+rVV10 force constants in VASP, 4 runs (102 atoms): 564 to 772 s each on 16 vCPUs (AMD EPYC).", "r²SCAN+rVV10 elastic constants in VASP, 6 runs (102 atoms): 580 to 1,043 s each on 16 vCPUs (AMD EPYC).", "HSE06 levels in VASP, 4 runs (102 atoms): 99 to 181 s each on 16 vCPUs (AMD EPYC).", "r²SCAN optical spectrum in VASP, 4 runs (102 atoms): 572 to 1,270 s each on 16 vCPUs (AMD EPYC)."]}